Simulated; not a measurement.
{"formula": "Pa", "space_group": "Fm-3m", "property": "plasma frequency and Fermi velocity", "method": {"name": "r²SCAN", "program": "The DFT code and BoltzTraP2 26.3.1", "known_error": "In our tests on 28 metals, its plasma frequencies missed the measured ones by 13% in the median and were mostly too high, most of all in the magnets Fe and FeSn, at 1.7 and 2.6 times the measured."}, "notes": ["BoltzTraP2 interpolated the bands from 256 irreducible k-points. The sums over the Fermi surface are at 300 K, without spin–orbit coupling. The plasma frequency is Drude's, unscreened. All electrons are taken to have one mean free path λ, which isn't calculated. Correlations that make electrons heavier are left out.", "In reality an actinide's 5f bands are much changed by spin–orbit coupling and by correlation, which are left out, so these figures are only a rough guide wherever those bands reach the Fermi level.", "The remaining notes are on the crystal's structure and ground state.", "A real form can lie above another if it is made at high pressure or temperature. DFT can also misrank two forms, as r²SCAN puts rutile above anatase, and hcp Co above bcc.", "DFT can miss strong correlation in the 5f bands of protactinium, so the real states at the Fermi level may be quite different."], "caution": "The crystal's structure or ground state is in some doubt; see the notes after the results.", "structure": {"cell": {"a": 4.649}, "sites": [["Pa", "4a", 0, 0, 0]], "relaxed_in": "r²SCAN", "starting_structure": "a calculated one from the Materials Project"}, "values": {"plasma_frequency_eV": 8.44, "rms_fermi_velocity_1e5_m_per_s": 6.69, "resistivity_times_mean_free_path_1e-16_ohm_m2": 4.78}, "ground_state": {"method": "r²SCAN", "program": "dft", "energy_above_hull_meV_per_atom": 32, "magnetic_order": "none"}, "notes_on_the_results": {"notes": ["On their own k-mesh, these sums have 1.53 states per eV and atom at the Fermi level.", "The remaining notes are on the crystal's structure and ground state.", "Another structure of this formula, a measured one (COD 2310022) in space group I4/mmm, lies 30 meV per atom below the crystal."]}, "run_times": {"this_property": ["r²SCAN single point with band energies, 3 runs (1 atom, 12×12×12 k-mesh): from 4 s (bands at 104 k-points) to 6 s (bands at 320 k-points) on 4 vCPUs (AMD EPYC), summing to 15 s.", "BoltzTraP2, band interpolation and Boltzmann transport, 2 runs (1 atom, 4 bands): 12 s (104 irreducible k-points) and 13 s (256 irreducible k-points) on 4 vCPUs (AMD EPYC).", "Together these used 2.7 vCPU-minutes."]}}